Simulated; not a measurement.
{"formula": "Ag2HfTeO6", "space_group": "R3", "property": "elastic stiffness", "method": {"name": "r²SCAN, from the stresses under strains of about 1% with the atoms relaxed, at 0 K", "program": "dft", "known_error": "In our tests of r²SCAN on semiconductors and insulators without moments, the bulk modulus was typically 6% from the measured one (167 crystals), and the shear modulus 4%, mostly too high (57)."}, "notes": ["The constants are the independent ones, in Voigt's notation, with x along a and y in the plane of a and b.", "The values leave out spin–orbit coupling.", "The remaining notes are on the crystal's structure and ground state.", "r²SCAN puts Cu's and Ag's filled d levels too high, so such a compound's gap is typically 0.8 to 1.5 eV too narrow, and can close."], "values": {"bulk_modulus_GPa": null, "shear_modulus_GPa": null, "young_modulus_GPa": null, "poisson_ratio": null, "elastically_stable": false, "elastic_constants_GPa": {"C11": 196, "C12": 125, "C13": 65.0, "C33": 93.4, "C44": -3.0, "C14": 2.9, "C15": -0.2}, "density_g_per_cm3": 7.37}, "structure": {"cell": {"a": 5.444, "c": 16.259}, "sites": [["Ag", "3a", 0, 0, 0], ["Ag", "3a", 0, 0, 0.2729], ["Hf", "3a", 0, 0, 0.4749], ["Te", "3a", 0, 0, 0.7951], ["O", "9b", 0.0625, 0.6991, 0.5335], ["O", "9b", 0.0658, 0.344, 0.398]], "relaxed_in": "r²SCAN", "starting_structure": "a calculated one, made by putting other elements into a structure from the Materials Project or the Crystallography Open Database and relaxing it with the learned potential PET-OMat"}, "ground_state": {"method": "r²SCAN", "program": "dft", "energy_above_hull_meV_per_atom": 42, "magnetic_order": "none"}, "notes_on_the_results": {"notes": ["The crystal is mechanically unstable, and has no moduli: the strain ε₄ lowers its energy."]}, "run_times": {"this_property": ["r²SCAN relaxation in a fixed cell for the elastic constants, 5 runs (10 atoms, 162 k-points): from 8 s (2 steps) to 23 s (5 steps) on 16 vCPUs (AMD EPYC), summing to 94 s."]}}